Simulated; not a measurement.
{"formula": "VO(PO4)", "space_group": "C2/c", "property": "orbital make-up of the electronic states", "method": {"name": "r²SCAN, with Löwdin's projections of the states", "program": "our DFT code", "known_error": "In our tests on 61 crystals, our DFT code and VASP agreed within 0.05 eV on a centre and 1 point on a share nine times in ten, but another choice of orbitals often changes a share by 10 to 60% of itself, and typically moves a centre by 0.1 eV, or by 0.3 for an early metal's d and 0.7 for a metal's p."}, "notes": ["Our DFT code projects the states on free atoms' orbitals, made orthogonal by Löwdin's method, and our own script averages over energy, so counts and shares are approximate.", "A shell's centre is the mean energy of the middle 80% of its filled states, over all its element's atoms, and its marks are the means around their 10% and 90% points. Its count includes its share of the bonds, so a formally empty shell has one too.", "What a shell has below the lowest energy that is counted, as in the 2s bands of N, O and F, is left out, so its count can be short.", "Energies are from the valence-band top, and states are counted down to −12 eV. A shell may have gaps between its marks, so its centre is a mean and needn't be a level. Weight in a distant band can pull a mark far out, and the centre too.", "The shares of the highest filled and the lowest empty state are means over any states that are degenerate with them. Those within 0.3 eV can differ, since a flatter band nearby can outweigh that state.", "The rest of the states lies in shells that aren't named, such as most elements' outer s, or in no orbital, as between the atoms. Most metals' empty p shells aren't projected on, so their neighbours' counts and shares take in part of that weight.", "The remaining notes are on the crystal's structure and ground state.", "The gap in r²SCAN is typically 20 to 30% too narrow, by our tests."], "structure": {"cell": {"a": 7.15, "b": 7.192, "c": 6.976, "beta": 118.98}, "sites": [["V", "4a", 0, 0, 0], ["P", "4e", 0, 0.376, 0.25], ["O", "4e", 0, 0.9404, 0.25], ["O", "8f", -0.0004, 0.2517, 0.0697], ["O", "8f", 0.1964, 0.5009, 0.3483]], "relaxed_in": "r²SCAN", "starting_structure": "a calculated one from the Materials Project"}, "values": {"filled_shells": {"V 3d": {"electrons_per_atom": 2.8, "centre_eV": -3.84, "lower_mark_eV": -6.8, "upper_mark_eV": -1.4}, "P 3p": {"electrons_per_atom": 1.0, "centre_eV": -5.31, "lower_mark_eV": -6.6, "upper_mark_eV": -2.1}, "O 2p": {"electrons_per_atom": 4.9, "centre_eV": -2.89, "lower_mark_eV": -6.4, "upper_mark_eV": -0.6}}, "shares_within_0.3_eV_of_the_valence_band_top_percent": {"O 2p": 96, "V 3d": 2, "the rest": 1}, "shares_within_0.3_eV_of_the_conduction_band_bottom_percent": {"V 3d": 79, "O 2p": 17, "P 3p": 2, "the rest": 2}, "shares_of_the_highest_filled_state_percent": {"O 2p": 98, "V 3d": 1, "the rest": 1}, "shares_of_the_lowest_empty_state_percent": {"V 3d": 83, "O 2p": 12, "P 3p": 2, "the rest": 2}}, "ground_state": {"method": "r²SCAN", "program": "our DFT code", "energy_above_hull_meV_per_atom": 74, "magnetic_order": "none"}, "notes_on_the_results": {"notes": ["The remaining notes are on the crystal's structure and ground state.", "The crystal lies 74 meV per atom above another structure of this formula, a measured one (COD 1526138) in space group Pnma."]}, "run_times": {"this_property": ["Our DFT code, r²SCAN single point with density of states (14 atoms, 144 k-points, 1,296-point k-mesh for the density of states): 23 s on 16 vCPUs (AMD EPYC)."]}}